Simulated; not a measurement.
{"formula": "Na4TiO4", "space_group": "P-1", "property": "band gap under pressure", "method": {"name": "r²SCAN, from cells of slightly less and more volume with the shape and atoms relaxed, at 0 K", "program": "dft", "known_error": "In our tests of r²SCAN on nine mostly stiff crystals without moments, the gap's dE/d ln V was on average 1.0 eV from the measured one and its dE/dP 7 meV per GPa, though a soft crystal's error per GPa can be many times that."}, "notes": ["The remaining notes are on the crystal's structure and ground state.", "In a wide-gap oxide of Ti, V, Nb, Ta, Mo or W, the gap in r²SCAN is typically 0 to 15% below the measured edge of absorption, by our tests."], "caution": "The crystal's structure or ground state is in some doubt; see the notes after the results.", "structure": {"cell": {"a": 5.728, "b": 5.74, "c": 8.65, "alpha": 81.75, "beta": 71.49, "gamma": 68.33}, "sites": [["Na", "2i", 0.0207, 0.266, 0.4351], ["Na", "2i", 0.1098, 0.7266, 0.1845], ["Na", "2i", 0.2583, 0.2424, 0.0114], ["Na", "2i", 0.4444, 0.2428, 0.6013], ["Ti", "2i", 0.342, 0.72, 0.7579], ["O", "2i", 0.1358, 0.5259, 0.8046], ["O", "2i", 0.2055, 0.9759, 0.6232], ["O", "2i", 0.3336, 0.4719, 0.3643], ["O", "2i", 0.3501, 0.842, 0.9374]], "relaxed_in": "r²SCAN", "starting_structure": "a calculated one from the Materials Project"}, "values": {"gap_slope_with_pressure_meV_per_GPa": 62.4, "gap_slope_with_log_volume_eV": -3.6, "least_direct_gap_slope_with_log_volume_eV": -3.66, "hydrostatic_bulk_modulus_GPa": 57.8}, "ground_state": {"method": "r²SCAN", "program": "dft", "energy_above_hull_meV_per_atom": 0, "band_gap_eV": 3.98, "magnetic_order": "none"}, "notes_on_the_results": {"notes": ["With 2% less and more volume (steps of 0.02 in ln V), and the shape and atoms relaxed, the pressure changes by +1.21 and −1.10 GPa, which is a bulk modulus of 57.8 GPa. Each 1% of volume changes a by 0.30%, b by 0.32% and c by 0.36%, and the angles too.", "The r²SCAN gap changes by +72 meV when squeezed and by −72 meV when stretched, so dE/d ln V is −3.60 eV and dE/dP is 62.4 meV per GPa.", "The least direct gap changes by +73 meV when squeezed and by −73 meV when stretched, so its dE/d ln V is −3.66 eV and its dE/dP is 63.3 meV per GPa.", "The remaining notes are on the crystal's structure and ground state.", "Learned potentials relaxed some other structures of this formula and put them higher, and DFT didn't calculate them, so one may still be lower."]}, "run_times": {"this_property": ["r²SCAN relaxation in a fixed cell, 9 runs (18 atoms, 168 k-points): from 13 s (2 steps) to 33 s (5 steps) on 16 vCPUs (AMD EPYC), summing to 3.9 min.", "r²SCAN single point with band energies, 3 runs (18 atoms, bands at 96 k-points): from 9 s to 11 s (both of those: 40 k-points) on 16 vCPUs (AMD EPYC), summing to 30 s.", "Together these used 70 vCPU-minutes."]}}